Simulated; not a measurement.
{"formula": "Mg10Si3O14F4", "space_group": "Pnnm", "property": "Bader charges", "method": {"name": "r²SCAN, with Bader's analysis of the density", "program": "our DFT code", "known_error": "In our tests on over 100 crystals, our DFT code's and VASP's mean charges of an element differed by 0.01 e in the median, and by about 0.3 e at most, in perchlorates, where our DFT code's match a calculation with all the electrons."}, "notes": ["A Bader charge is not an oxidation state: in a salt it's usually smaller, and in an alloy it also counts how the atoms share the space.", "Our own script averages the atoms' charges, and gives any maximum of the density on a bond between two like atoms of a non-metal or metalloid to those atoms.", "The remaining notes are on the crystal's structure and ground state.", "The measured crystal that matches it was made under high pressure, and may be only metastable at normal pressure.", "The gap in r²SCAN is typically 20 to 30% too narrow, by our tests."], "values": {"mean_charges_e": {"Mg": 1.76, "Si": 3.3, "O": -1.71, "F": -0.91}, "mean_basin_volumes_Å3": {"Mg": 4.5, "Si": 2.8, "O": 14.0, "F": 13.2}}, "structure": {"cell": {"a": 5.031, "b": 13.944, "c": 8.629}, "sites": [["Mg", "4e", 0, 0, 0.3464], ["Mg", "4f", 0, 0.5, 0.3166], ["Mg", "4g", 0.3356, 0.1707, 0], ["Mg", "8h", 0.1519, 0.8244, 0.1797], ["Si", "2a", 0, 0, 0], ["Si", "4g", 0.0087, 0.3757, 0], ["O", "4g", 0.0074, 0.2563, 0], ["O", "4g", 0.2873, 0.5796, 0], ["O", "4g", 0.3076, 0.9192, 0], ["O", "8h", 0.1461, 0.0732, 0.1458], ["O", "8h", 0.1711, 0.4097, 0.1585], ["F", "8h", 0.0073, 0.2575, 0.3352]], "relaxed_in": "r²SCAN", "starting_structure": "a measured one from the Crystallography Open Database"}, "ground_state": {"method": "r²SCAN", "program": "our DFT code", "energy_above_hull_meV_per_atom": 36, "magnetic_order": "none"}, "run_times": {"this_property": ["Our DFT code, r²SCAN single point with Bader charges (62 atoms, 60 k-points): 40 s on 16 vCPUs (AMD EPYC)."]}}